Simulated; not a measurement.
{"step": "W(CH2)* → W* + CH2*", "face": "tetragonal WSi₂(112)", "about": "Part of a network of reactions for the thermal atomic layer deposition of WSi2 on itself. The slab was cut from the crystal at rev-vdW-DF2's lattice (a = 3.226, c = 7.858 Å), and is 8.4 Å thick, with its lowest 57% of atoms held and Si outermost. In rev-vdW-DF2 it had the lowest surface energy of 19 endings of 9 low-index faces that aren't polar, each in its smallest cell, at chemical potentials midway between those of the film's equilibria with its two neighbouring solids. In rev-vdW-DF2's tests of this slab with Cl, CO and an adatom, a finer k-mesh than the energies' moved an energy of adsorption by up to 0.005 eV (0.3%), a wider cell (where the site was the same) by 0.04 eV (2.4%), and more held layers by 0.09 eV (5.5%), where the percentages are of those energies' mean size. Its outer atoms shift off their symmetric places, in patterns that lie within 0.02 eV a cell of one another. The film is taken to be this form of the crystal, though it may grow in another, or be amorphous.", "method": "Plane-wave PAW DFT in our DFT code. rev-vdW-DF2 made the structures and vibrations, from starts that learned potentials proposed, and r²SCAN+rVV10, optB88-vdW and RPBE are single points on those structures. optB88-vdW is close kin to rev-vdW-DF2, so their agreement shows little, and RPBE has no dispersion, so it binds large fragments too weakly. A star marks what is adsorbed. Each fragment is alone in its cell on a clean face, where a film that grows is crowded and rough. Energies are electronic, with no zero-point energy unless they say so. The slab is W24Si60, with its lowest 48 atoms held, in a cell of 1.24 nm² by 25 Å, with a dipole correction. Its k-mesh is 2×2 shifted for structures and 3×3 for energies, which are extrapolated from a Gaussian smearing of 0.2 eV. Each energy had a search for lower electronic states. rev-vdW-DF2's also tested for a magnet, and the other methods have spin only where it found one. Wavenumbers are with the slab held still, so by the reduced mass the stretch of a bond to one of its atoms is too low, by up to about half where that atom is much the lighter. Reactants and products are each at their lowest found, and apart, from runs that aren't among those timed here. Atoms count as bonded within 1.22 times the sum of their covalent radii plus 0.1 Å, and hollows of different stacking aren't told apart.", "search": "The learned potential PET-MAD began 18 scans and 40 guesses with the bonds half made, and refined the lowest, which it also tried at 24 other places. Another learned potential climbed from 32 copies of the lowest tops. DFT tried 2 of the lowest paths, and a lower one may exist. Moves between sites and conformers are taken to be faster than the step. One calculator jumped between all these structures, which is the likely cause of any warning on its trajectory's energy.", "known_errors": ["Against 15 barriers of small molecules on Ru, Rh, Ir and NiAl, derived from measurements (three are those of functionals that match molecular beams, one of them RPBE), the mean absolute error was 0.41 eV (46% of the mean size) in rev-vdW-DF2, 0.50 (55%) in r²SCAN+rVV10, 0.35 (39%) in optB88-vdW and 0.16 (18%) in RPBE. On average rev-vdW-DF2 put the 7 from the gas 0.56 eV (77%) too low, the 5 splittings on the surface 0.29 eV (31%) too low and the 3 recombinations 0.28 eV (22%) too high. In rev-vdW-DF2, 29 differences between them of over 0.2 eV (0.87 on average) were 58% off, and 86% had the right sign. So rev-vdW-DF2 missed our pass mark (0.2 eV and 25%, with differences under 50% off and 85% right in sign). RPBE met it. Trends between faces are barely tested. No measured case had a halogen, a precursor or a large ligand, or was on Mo or a silicide.", "In all 26 whole reactions that were checked against tabulated enthalpies (of metal halides, carbonyls and RuO₄), all four methods put the way from the gaseous precursor to the film too far uphill, by a mean 1.6 to 1.9 eV a molecule (47% to 57% of the mean size). Their spread doesn't show this error, and how it's shared among the steps is unknown.", "A random 162 steps were searched again on PET-MAD alone, about three times as hard and from another seed. In rev-vdW-DF2 its top was over 0.1 eV lower (about 14% of a typical barrier) in 24, and that much higher in 11. Only 10 of the lower ones were converged saddles that lead to the products, and those were at most 0.5 eV lower.", "As a test of the program alone, VASP made r²SCAN+rVV10 single points on the same structures for 1099 steps of smaller fragments without spin. Its barriers differed from our DFT code's by a mean 0.004 eV (0.6% of their mean size), and by at most 0.03."], "outcome": "The top is a saddle that was converged on DFT's forces, with a negative curvature along its mode. DFT relaxations from its two sides gave the structures before and after it. Those could stop at 0.05 eV/Å, so either may be a shelf and no true minimum.", "top_above_the_reactants_eV": {"rev-vdW-DF2": 1.32, "r²SCAN+rVV10": 1.5, "optB88-vdW": 1.34, "RPBE": 1.42, "range": "0.18 eV, 13% of their mean size (0.18 eV without RPBE)"}, "reaction_energy_eV": {"rev-vdW-DF2": 0.44, "r²SCAN+rVV10": 0.47, "optB88-vdW": 0.43, "RPBE": 0.54, "range": "0.11 eV, 23% of their mean size (0.04 eV without RPBE)", "signs": "agree"}, "rates": {"about": "By transition-state theory, at kT/h over the highest in free energy of the top and the two sides, with no tunnelling, diffusion or count of equivalent paths. Where two fragments meet, a constant is per site, and is to be multiplied by both coverages. The adsorbate's atoms vibrate harmonically on a rigid slab, with imaginary modes and those under 50 cm⁻¹ raised to that, which understates the entropy of what is loosely bound.", "°C": [200, 300, 400], "forward": {"rev-vdW-DF2_zero_point_change_to_the_top_eV": -0.03, "rev-vdW-DF2_prefactor_over_the_top_at_300_°C_per_s": "6.3e+12", "log10_rate_constant_per_s": {"rev-vdW-DF2": [-1.0, 1.4, 3.2], "r²SCAN+rVV10": [-2.8, -0.1, 1.9], "optB88-vdW": [-1.2, 1.3, 3.0], "RPBE": [-2.0, 0.6, 2.5], "range": [1.8, 1.5, 1.3], "range_without_RPBE": [1.8, 1.5, 1.3]}}, "backward": {"rev-vdW-DF2_zero_point_change_to_the_top_eV": -0.06, "rev-vdW-DF2_prefactor_over_the_top_at_300_°C_per_s": "1.0e+13", "log10_rate_constant_per_s": {"rev-vdW-DF2": [4.3, 5.9, 7.0], "r²SCAN+rVV10": [2.7, 4.6, 5.9], "optB88-vdW": [4.0, 5.6, 6.8], "RPBE": [4.3, 5.9, 7.0], "range": [1.6, 1.3, 1.1], "range_without_RPBE": [1.6, 1.3, 1.1]}}}, "in_rev-vdW-DF2": {"apart": {"W(CH2)*": "W to 5 Si and 2 W; C to 1 Si", "W*": "W to 5 Si and 2 W", "CH2*": "C to 2 Si"}, "along_the_path": {"before": {"eV_against_the_top_on_the_structures_mesh": -0.64, "parting_W1–C2_Å": 2.06, "bonded": "W to 5 Si and 2 W; C to 1 Si"}, "top": {"eV_against_the_top_on_the_structures_mesh": 0.0, "parting_W1–C2_Å": 2.37, "bonded": "W to 5 Si and 2 W; C to 2 Si"}, "after": {"eV_against_the_top_on_the_structures_mesh": -0.69, "parting_W1–C2_Å": 3.48, "bonded": "W to 5 Si and 2 W; C to 2 Si"}}, "at_the_top": {"bonds_to_the_slab_Å": {"W1–Si(s)": [2.43, 2.45, 2.49, 2.49, 2.65], "W1–W(s)": [3.01, 3.07], "C2–Si(s)": [1.94, 2.37]}, "own_bonds_Å": {"W1–C2": 2.37, "C2–H3": 1.1, "C2–H4": 1.1}, "bader_charge_e": -0.74, "bader_charges_e": {"W1": 0.18, "C2": -1.01, "H3": 0.04, "H4": 0.05}, "work_function_eV": {"clean": 4.63, "with_it": 4.48}, "d_band_centre_of_the_bonded_atoms_when_clean_eV": -0.31, "largest_move_of_a_slab_atom_Å": 0.4, "wavenumbers_cm-1": "312i 110 143 149 226 490 535 647 727 1270 2924 3020", "structure_Å": "W1 0.00 0.00 0.58; C2 1.89 1.15 1.43; H3 1.84 1.97 2.16; H4 2.24 0.20 1.84; Si(s) -0.09 -0.11 -1.87; W(s) -0.83 2.32 -1.15; W(s) 2.33 -0.84 -1.23; Si(s) -1.71 -1.71 -0.50; Si(s) 1.55 1.57 -0.44; Si(s) -2.38 0.60 0.19; Si(s) 0.65 -2.36 0.12; Si(s) 3.84 0.90 0.11"}}, "doubts": ["Some of these results are doubtful; see the notes after them."], "notes_on_the_results": {"doubts": ["CH2* moves distant atoms of the slab by up to 0.41 Å, so its energy may include a change of the face itself."]}, "run_times": ["a search for a fragment's poses with the learned potential PET-MAD (88 atoms): 203 s on 16 vCPUs (AMD EPYC).", "a search for a step's saddles with the learned potential PET-MAD (88 atoms): 1,034 s on 16 vCPUs (AMD EPYC).", "rev-vdW-DF2 search for a saddle and its ends in our DFT code, with the learned potential PET-MAD choosing the steps (88 atoms): 959 s on 16 vCPUs (AMD EPYC).", "rev-vdW-DF2 relaxation of a slab in our DFT code (84 atoms): 26 s on 16 vCPUs (AMD EPYC).", "rev-vdW-DF2 single point on a slab in our DFT code, with a search for lower electronic states, 3 runs (84 to 88 atoms): 16 to 409 s each on 16 vCPUs (AMD EPYC).", "r²SCAN+rVV10 single point on a slab in our DFT code, with a search for lower electronic states, 2 runs (84 to 88 atoms): 82 to 171 s each on 16 vCPUs (AMD EPYC).", "optB88-vdW single point on a slab in our DFT code, with a search for lower electronic states, 2 runs (84 to 88 atoms): 29 to 53 s each on 16 vCPUs (AMD EPYC).", "RPBE single point on a slab in our DFT code, with a search for lower electronic states, 2 runs (84 to 88 atoms): 19 to 51 s each on 16 vCPUs (AMD EPYC).", "searches for saddles and their ends with a learned potential, and not DFT (88 atoms): 37 s on one shared H100.", "rev-vdW-DF2 force constants of an adsorbate by finite differences in our DFT code (88 atoms): 419 s on 16 vCPUs (AMD EPYC)."]}